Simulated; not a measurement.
{"formula": "KNaBeCl4", "space_group": "P2_1/m", "property": "refractive index and optical absorption", "method": {"name": "r²SCAN+rVV10 by independent particles, moved to HSE06's gap, without excitons, local fields, phonons or spin–orbit coupling", "program": "dft", "known_error": "In our tests on 54 crystals with direct gaps over 1.2 eV, it missed the refractive index measured below the gap by 3% on average, while Abbe numbers were about a quarter too high, and absorption near the edge was often only half the measured."}, "notes": ["The onsets rest on HSE06's gap, which is too narrow in such halides, and leave out excitons, which lower a real edge and so take back part of that error. In our tests on five, that gap lay from 1.5 eV under the measured edge of absorption to 0.3 above it.", "The remaining notes are on the crystal's structure and ground state.", "The gap of a halide in r²SCAN+rVV10 is typically 25 to 35% too narrow, by our tests."], "values": {"refractive_index_at_long_wavelengths": 1.63, "electronic_permittivity": 2.64, "refractive_index_at_589_nm": 1.64, "birefringence_at_long_wavelengths": 0.007, "birefringence_at_589_nm": 0.007, "abbe_number": 54, "onset_of_direct_absorption_at_1_per_μm_eV": 7.01, "onset_above_band_gap_eV": 0.15, "onset_of_direct_absorption_at_10_per_μm_eV": 7.95, "direct_absorption_at_589_nm_per_μm": 0, "efficiency_of_an_ideal_solar_cell_0.5_μm_thick_by_direct_absorption_percent": 0.0}, "structure": {"cell": {"a": 6.302, "b": 6.659, "c": 8.217, "beta": 108.56}, "sites": [["K", "2e", 0.2243, 0.25, 0.4297], ["Na", "2e", 0.2799, 0.25, 0.9518], ["Be", "2e", 0.7133, 0.25, 0.8131], ["Cl", "2e", 0.9008, 0.25, 0.6519], ["Cl", "2e", 0.9069, 0.25, 0.0599], ["Cl", "4f", 0.4936, 0.5079, 0.2346]], "relaxed_in": "r²SCAN+rVV10", "starting_structure": "a calculated one from the Alexandria database"}, "ground_state": {"method": "r²SCAN+rVV10", "program": "dft", "energy_above_hull_meV_per_atom": 2, "magnetic_order": "none"}, "notes_on_the_results": {"notes": ["Every transition is moved up by 0.70 eV, which makes the least direct gap 6.86 eV, as in HSE06. That is also its band gap.", "The transition across r²SCAN+rVV10's least direct gap, at Γ, is allowed: its Kane energy 2|p|²/m is 1.90 eV, as a mean over polarisations.", "Some polarisation reaches 1 per μm at 6.88 eV, and at 7.38 eV all of them do, a spread of 0.50 eV. The first polarisation lies along b and the last perpendicular to the ab plane, 90° apart.", "Up to 14 eV, the mean ε₂, smoothed by 0.1 eV, has a peak of 4.9 at 11.2 eV."]}, "run_times": {"this_property": ["HSE06 single point with band energies (14 atoms, 3×3×3 k-mesh, bands at 7 k-points): 12 s on 16 vCPUs (AMD EPYC).", "r²SCAN+rVV10 single point with independent-particle optics (14 atoms, 60 k-points, 114 bands, k·p interpolation between the k-points): 52 s on 4 vCPUs (Intel Xeon).", "r²SCAN+rVV10 single point with independent-particle optics (14 atoms, 60 k-points, 1 k-point for the optics, 39 empty bands): 32 s on 4 vCPUs (Intel Xeon).", "Together these used 8.8 vCPU-minutes."]}}